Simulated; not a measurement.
{"formula": "Ba4Rh3ZrO12", "space_group": "R-3m", "property": "band gap", "method": {"name": "HSE06, without phonons or spin–orbit coupling", "program": "dft", "known_error": "In our tests HSE06 left no gap in two magnets that are measured to have one of about 1 eV or more."}, "notes": ["The calculation keeps the crystal's symmetry, so it could miss a gap that needs orbitals or charges to order, or atoms to pair.", "Spin–orbit coupling, which is left out, can open a gap in a partly filled 4d or 5d shell.", "An atomic sphere holds only a third to three quarters of a 4d or 5d ion's spin.", "The remaining notes are on the crystal's structure and ground state.", "Without a U, r²SCAN can turn an insulating oxide or halide with moments into a metal.", "r²SCAN can give a metal moments that are too large, or that the real one lacks, and can choose the wrong order."], "caution": "Some of these results are doubtful; see the notes after them.", "values": {"band_gap_eV": 0.0, "sizes_of_the_largest_moments_within_atomic_spheres_μB": {"Rh": 0.56, "O": 0.12}}, "structure": {"cell": {"a": 5.806, "c": 28.685}, "sites": [["Ba", "6c", 0, 0, 0.2134], ["Ba", "6c", 0, 0, 0.3711], ["Rh", "3a", 0, 0, 0], ["Rh", "6c", 0, 0, 0.0869], ["Zr", "3b", 0, 0, 0.5], ["O", "18h", 0.1569, 0.8431, 0.9569], ["O", "18h", 0.1635, 0.8365, 0.1255]], "relaxed_in": "r²SCAN", "starting_structure": "a guess, made by putting other elements into another crystal's structure, and relaxing or resizing it with learned potentials"}, "ground_state": {"method": "r²SCAN", "program": "dft", "energy_above_hull_meV_per_atom": 0, "band_gap_eV": 0.0, "magnetic_order": "antiferromagnetic"}, "notes_on_the_results": {"notes": ["HSE06's state is the lower of two that were found with the d or f orbitals filled differently, by 2 meV per atom.", "HSE06's run for the gap ends with other moments than the ground state's: the net moment per formula unit goes from 0.00 to 1.00 μB and the moment on one Rh goes from 0.00 to 0.41 μB.", "The remaining notes are on the crystal's structure and ground state.", "The ground state's Fermi level lies about 0.4 eV below a gap of about 1.8 eV, with 6 holes between them for every 40 atoms.", "The ground state leaves out spin–orbit coupling, which is strong on Rh, and can change or remove the moments, and with them the order and any gap."]}, "run_times": {"this_property": ["HSE06 single point with band energies, 2 runs (40 atoms, 25 k-points, bands at 6 k-points, spin-polarised): 2.2 to 2.9 min each on 32 vCPUs (AMD EPYC).", "PBEsol+U single point, 6 runs (40 atoms, 16 k-points, spin-polarised): 21 to 61 s each on 4 vCPUs (AMD EPYC), summing to 4.3 min.", "PBEsol+U search for the lowest filling of the orbitals (40 atoms, 16 k-points, spin-polarised, light settings): 1.7 min on 16 vCPUs (AMD EPYC).", "PBEsol+U single point (40 atoms, 16 k-points, spin-polarised): 51 s on 4 vCPUs (AMD EPYC).", "Together these used 3.5 vCPU-hours."]}}